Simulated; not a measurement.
{"series": "Ions by the loss of X from Zn(SiMe3)X, in the gas", "what_changes": "the ligand X", "about": "These values are gathered from the members' own records, and the series may have further members that aren't given here. A pair of members is compared in the methods that have both. The methods disagree on it if two put it in opposite orders, each by more than any stated margin, and it's otherwise too close to tell if one is within that margin. Signs are counted likewise. A percentage is null where the mean size is within the margin. Agreement between methods doesn't show that they're right.", "quantities": [{"quantity": "the threshold at 0 K of dissociative attachment, with the electron on what is lost, in eV", "methods_and_checks": ["A threshold is the least energy that an electron has to bring for the parts at rest, with no barrier or resonance calculated, and a negative one means that the step gives out energy. Single points in PySCF, in a triple-zeta basis with diffuse functions (quadruple zeta for CCSD(T)), on ωB97X-D3(BJ) structures, with a shared spin–orbit shift and, unless the value is vertical, zero-point energy. A member may never have been made. Each ion has the lowest form that any start reached. Other isomers weren't searched for, and may lie lower. Thresholds of attachment aren't checked against measurements."], "members": [{"member": "e⁻ + ZnH(SiMe3) → Zn(SiMe3) + H⁻ (X = H)", "ωB97M-V": 2.47, "PBE0-D3(BJ)": 2.44, "r²SCAN-D4": 2.44, "B2GP-PLYP-D3(BJ)": 2.57, "CCSD(T)": 2.49}, {"member": "e⁻ + ZnMe(SiMe3) → Zn(SiMe3) + CH3⁻ (X = Me)", "ωB97M-V": 2.96, "PBE0-D3(BJ)": 2.92, "r²SCAN-D4": 2.89, "B2GP-PLYP-D3(BJ)": 2.93, "CCSD(T)": 2.99}, {"member": "e⁻ + ZnEt(SiMe3) → Zn(SiMe3) + C2H5⁻ (X = Et)", "ωB97M-V": 2.96, "PBE0-D3(BJ)": 2.93, "r²SCAN-D4": 2.9, "B2GP-PLYP-D3(BJ)": 2.96}, {"member": "e⁻ + Zn(SiMe3)2 → Zn(SiMe3) + SiMe3⁻ (X = SiMe3, trimethylsilyl)", "ωB97M-V": 1.85, "PBE0-D3(BJ)": 1.86, "r²SCAN-D4": 1.83, "B2GP-PLYP-D3(BJ)": 1.89}], "agreement": {"margin": 0.05, "all methods": {"on_each_member's_sign": {"agree": 4, "disagree": 0}, "on_each_pair's_order": {"agree": 5, "disagree": 0, "too_close_to_tell": 1}}, "PBE0-D3(BJ) against ωB97M-V": {"on_each_member's_sign": {"agree": 4, "disagree": 0}, "on_each_pair's_order": {"agree": 5, "disagree": 0, "too_close_to_tell": 1}, "mean_difference": -0.0225, "mean_absolute_difference_as_percent_of_the_mean_size": 1.1, "mean_absolute_difference_in_changes_between_members_as_percent_of_their_mean_size": 3.9}, "r²SCAN-D4 against ωB97M-V": {"on_each_member's_sign": {"agree": 4, "disagree": 0}, "on_each_pair's_order": {"agree": 5, "disagree": 0, "too_close_to_tell": 1}, "mean_difference": -0.045, "mean_absolute_difference_as_percent_of_the_mean_size": 1.8, "mean_absolute_difference_in_changes_between_members_as_percent_of_their_mean_size": 4.7}, "B2GP-PLYP-D3(BJ) against ωB97M-V": {"on_each_member's_sign": {"agree": 4, "disagree": 0}, "on_each_pair's_order": {"agree": 5, "disagree": 0, "too_close_to_tell": 1}, "mean_difference": 0.0275, "mean_absolute_difference_as_percent_of_the_mean_size": 1.7, "mean_absolute_difference_in_changes_between_members_as_percent_of_their_mean_size": 11.3}, "CCSD(T) against ωB97M-V": {"on_each_member's_sign": {"agree": 2, "disagree": 0}, "on_each_pair's_order": {"agree": 1, "disagree": 0}, "mean_difference": 0.025, "mean_absolute_difference_as_percent_of_the_mean_size": 0.9, "mean_absolute_difference_in_changes_between_members_as_percent_of_their_mean_size": 2.0}}}, {"quantity": "the threshold at 0 K of dissociative ionisation, in eV", "methods_and_checks": ["A threshold is the least energy that an electron has to bring for the parts at rest, with no barrier or resonance calculated, and a negative one means that the step gives out energy. Single points in PySCF, in a triple-zeta basis with diffuse functions (quadruple zeta for CCSD(T)), on ωB97X-D3(BJ) structures, with a shared spin–orbit shift and, unless the value is vertical, zero-point energy. A member may never have been made. Each ion has the lowest form that any start reached. Other isomers weren't searched for, and may lie lower. The check that follows covers only the members that are marked as within it. On 16 measured thresholds of dissociative ionisation (of halomethanes, three hydrides and three carbonyls), ωB97M-V is off by a mean of 0.25 eV (2.1%), which passes the limit of 3% that was set beforehand, as do its trends."], "members": [{"member": "e⁻ + ZnH(SiMe3) → Zn(SiMe3)⁺ + H + 2 e⁻ (X = H)", "ωB97M-V": 9.1, "PBE0-D3(BJ)": 8.96, "r²SCAN-D4": 9.16, "B2GP-PLYP-D3(BJ)": 8.95, "CCSD(T)": 9.17}, {"member": "e⁻ + ZnMe(SiMe3) → Zn(SiMe3)⁺ + CH3 + 2 e⁻ (X = Me)", "ωB97M-V": 8.88, "PBE0-D3(BJ)": 8.79, "r²SCAN-D4": 8.81, "B2GP-PLYP-D3(BJ)": 8.75, "CCSD(T)": 9.0}, {"member": "e⁻ + ZnEt(SiMe3) → Zn(SiMe3)⁺ + C2H5 + 2 e⁻ (X = Et)", "ωB97M-V": 8.58, "PBE0-D3(BJ)": 8.48, "r²SCAN-D4": 8.51, "B2GP-PLYP-D3(BJ)": 8.49}, {"member": "e⁻ + Zn(SiMe3)2 → Zn(SiMe3)⁺ + SiMe3 + 2 e⁻ (X = SiMe3, trimethylsilyl)", "ωB97M-V": 8.64, "PBE0-D3(BJ)": 8.51, "r²SCAN-D4": 8.57, "B2GP-PLYP-D3(BJ)": 8.53}], "agreement": {"margin": 0.05, "all methods": {"on_each_member's_sign": {"agree": 4, "disagree": 0}, "on_each_pair's_order": {"agree": 5, "disagree": 0, "too_close_to_tell": 1}}, "PBE0-D3(BJ) against ωB97M-V": {"on_each_member's_sign": {"agree": 4, "disagree": 0}, "on_each_pair's_order": {"agree": 5, "disagree": 0, "too_close_to_tell": 1}, "mean_difference": -0.115, "mean_absolute_difference_as_percent_of_the_mean_size": 1.3, "mean_absolute_difference_in_changes_between_members_as_percent_of_their_mean_size": 10.0}, "r²SCAN-D4 against ωB97M-V": {"on_each_member's_sign": {"agree": 4, "disagree": 0}, "on_each_pair's_order": {"agree": 6, "disagree": 0}, "mean_difference": -0.0375, "mean_absolute_difference_as_percent_of_the_mean_size": 0.8, "mean_absolute_difference_in_changes_between_members_as_percent_of_their_mean_size": 21.7}, "B2GP-PLYP-D3(BJ) against ωB97M-V": {"on_each_member's_sign": {"agree": 4, "disagree": 0}, "on_each_pair's_order": {"agree": 5, "disagree": 0, "too_close_to_tell": 1}, "mean_difference": -0.12, "mean_absolute_difference_as_percent_of_the_mean_size": 1.4, "mean_absolute_difference_in_changes_between_members_as_percent_of_their_mean_size": 11.1}, "CCSD(T) against ωB97M-V": {"on_each_member's_sign": {"agree": 2, "disagree": 0}, "on_each_pair's_order": {"agree": 1, "disagree": 0}, "mean_difference": 0.095, "mean_absolute_difference_as_percent_of_the_mean_size": 1.1, "mean_absolute_difference_in_changes_between_members_as_percent_of_their_mean_size": 22.7}}}, {"quantity": "the threshold at 0 K of dissociative attachment, with the electron on what remains, in eV", "methods_and_checks": ["A threshold is the least energy that an electron has to bring for the parts at rest, with no barrier or resonance calculated, and a negative one means that the step gives out energy. Single points in PySCF, in a triple-zeta basis with diffuse functions (quadruple zeta for CCSD(T)), on ωB97X-D3(BJ) structures, with a shared spin–orbit shift and, unless the value is vertical, zero-point energy. A member may never have been made. Each ion has the lowest form that any start reached. Other isomers weren't searched for, and may lie lower. Thresholds of attachment aren't checked against measurements."], "members": [{"member": "e⁻ + ZnH(SiMe3) → Zn(SiMe3)⁻ + H (X = H)", "ωB97M-V": 2.38, "PBE0-D3(BJ)": 2.26, "r²SCAN-D4": 2.38, "B2GP-PLYP-D3(BJ)": 2.3, "CCSD(T)": 2.3}, {"member": "e⁻ + ZnMe(SiMe3) → Zn(SiMe3)⁻ + CH3 (X = Me)", "ωB97M-V": 2.16, "PBE0-D3(BJ)": 2.09, "r²SCAN-D4": 2.03, "B2GP-PLYP-D3(BJ)": 2.11, "CCSD(T)": 2.13}, {"member": "e⁻ + ZnEt(SiMe3) → Zn(SiMe3)⁻ + C2H5 (X = Et)", "ωB97M-V": 1.86, "PBE0-D3(BJ)": 1.78, "r²SCAN-D4": 1.72, "B2GP-PLYP-D3(BJ)": 1.85}, {"member": "e⁻ + Zn(SiMe3)2 → Zn(SiMe3)⁻ + SiMe3 (X = SiMe3, trimethylsilyl)", "ωB97M-V": 1.92, "PBE0-D3(BJ)": 1.81, "r²SCAN-D4": 1.78, "B2GP-PLYP-D3(BJ)": 1.88}], "agreement": {"margin": 0.05, "all methods": {"on_each_member's_sign": {"agree": 4, "disagree": 0}, "on_each_pair's_order": {"agree": 5, "disagree": 0, "too_close_to_tell": 1}}, "PBE0-D3(BJ) against ωB97M-V": {"on_each_member's_sign": {"agree": 4, "disagree": 0}, "on_each_pair's_order": {"agree": 5, "disagree": 0, "too_close_to_tell": 1}, "mean_difference": -0.095, "mean_absolute_difference_as_percent_of_the_mean_size": 4.6, "mean_absolute_difference_in_changes_between_members_as_percent_of_their_mean_size": 10.0}, "r²SCAN-D4 against ωB97M-V": {"on_each_member's_sign": {"agree": 4, "disagree": 0}, "on_each_pair's_order": {"agree": 6, "disagree": 0}, "mean_difference": -0.103, "mean_absolute_difference_as_percent_of_the_mean_size": 4.9, "mean_absolute_difference_in_changes_between_members_as_percent_of_their_mean_size": 23.9}, "B2GP-PLYP-D3(BJ) against ωB97M-V": {"on_each_member's_sign": {"agree": 4, "disagree": 0}, "on_each_pair's_order": {"agree": 5, "disagree": 0, "too_close_to_tell": 1}, "mean_difference": -0.045, "mean_absolute_difference_as_percent_of_the_mean_size": 2.2, "mean_absolute_difference_in_changes_between_members_as_percent_of_their_mean_size": 12.2}, "CCSD(T) against ωB97M-V": {"on_each_member's_sign": {"agree": 2, "disagree": 0}, "on_each_pair's_order": {"agree": 1, "disagree": 0}, "mean_difference": -0.055, "mean_absolute_difference_as_percent_of_the_mean_size": 2.4, "mean_absolute_difference_in_changes_between_members_as_percent_of_their_mean_size": 22.7}}}]}